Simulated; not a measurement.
{"formula": "Sc3Se", "space_group": "Cmcm", "property": "surface energy and work function", "of": {"face": "(1 0 0)", "termination": "Sc3Se, with Sc3Se at 1.81 Å beneath it as cut"}, "method": {"name": "r²SCAN on a slab", "program": "dft", "known_error": "In our r²SCAN tests on four faces of Fe and Ni, work functions were 0.25 to 1.0 eV too low, and Fe's mean surface energy matched measurement; other magnets' are untested."}, "notes": ["The slab was started in the crystal's magnetic order, and no other was tried at the face.", "The surface stress is rough: in our test on one face of a metal, it went from 0.8 to 1.9 N/m with the mesh and the thickness.", "The cut breaks 34.1 Sc–Sc (3.15 to 3.63 Å) and 12.8 Sc–Se (2.75 to 2.83 Å) bonds per nm², for the two new faces together.", "The slab is bare and stoichiometric. A learned potential (PET-OMat) chose its cut and starting positions, from which r²SCAN relaxed it. A reconstruction may have been missed, and no other thickness was tried.", "The remaining notes are on the crystal's structure and ground state.", "r²SCAN can give a metal moments that are too large, or that the real one lacks, and can choose the wrong order."], "caution": "The crystal's structure or ground state is in some doubt; see the notes after the results.", "values": {"surface_energy_J_per_m2": 1.25, "work_function_eV": 3.11, "tensile_surface_stress_averaged_over_directions_N_per_m": 1.6, "outer_atoms_move_out_from_slab_middle_A": {"Sc": {"least": -0.18, "greatest": 0.01}, "Se": 0.05}}, "structure": {"cell": {"a": 3.63, "b": 10.995, "c": 8.538}, "sites": [["Sc", "4c", 0, 0.0649, 0.25], ["Sc", "8f", 0, 0.362, 0.0441], ["Se", "4c", 0, 0.7623, 0.25]], "relaxed_in": "r²SCAN", "starting_structure": "a calculated one from the Alexandria database", "slab": {"atoms": 48, "thickness_A": 10.9, "surface_cell": {"a": 8.54, "b": 10.99, "gamma": 90.0}}}, "ground_state": {"method": "r²SCAN", "program": "dft", "energy_above_hull_meV_per_atom": 25, "magnetic_order": "antiferromagnetic", "kind_of_order_is_decided_in_this_method": false}, "notes_on_the_results": {"notes": ["The remaining notes are on the crystal's structure and ground state.", "The magnetic order is undecided, since the lowest states are too close to rank with confidence."]}, "run_times": {"this_property": ["The learned potential PET-OMat, first guess at the structure, which DFT may not use (8 atoms): 9 s on 4 vCPUs (AMD EPYC).", "The learned potential PET-OMat, screening and relaxations of candidate slabs, 3 runs (at most 96 atoms): from 36 s (1 face) to 2.5 min (13 faces) on 16 vCPUs (AMD EPYC), summing to 3.8 min.", "r²SCAN relaxation in a fixed cell, 4 runs (spin-polarised, cell with vacuum): from 65 s (16 atoms, 50 k-points, 5 steps) to 9.3 min (32 atoms, 40 k-points, 12 steps) on 16 vCPUs (AMD EPYC), summing to 19 min.", "r²SCAN single point, 8 runs (spin-polarised): from 47 s (16 atoms, 600 k-points) to 5.7 min (48 atoms, 35 k-points, cell with vacuum) on 16 vCPUs (AMD EPYC), summing to 20 min.", "Together these used 11 vCPU-hours.", "These runs were for 4 cuts of its faces together."]}}